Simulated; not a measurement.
{"formula": "Sc2RhZn16", "space_group": "R3m", "property": "optical response and colour of a metal", "method": {"name": "r²SCAN", "program": "dft", "known_error": "In our tests on 21 metals, its reflectance near 633 nm missed the measured one by 4 percentage points in the median, but by 19 to 28 in copper, TiN and AuAl₂, and in an earlier test by 38 in VN."}, "notes": ["The spectrum is that of independent particles, without local fields or spin–orbit coupling. The free electrons' damping isn't calculated, but taken as 0.1 eV. The transitions between bands are smeared by 0.1 eV, and their lifetimes, which would smooth peaks and dips, are left out.", "A reflectance is a flat surface's at normal incidence, and the colour is that of its mirror reflection in daylight. They and ε are means over polarisations. The film is free-standing and has that mean ε, and the sunlight is AM1.5G. The sphere is far smaller than the wavelength, and a value for a range is a mean over photon energy. The dip is the lowest clear local minimum from 390 to 750 nm, and its place is only rough.", "The lowest plasmon is taken as the first energy at which ε₁ rises through zero with an ε₂ under 2, or under 5 if that zero is sharp. The strongest peak of energy loss can lie far higher. Over 8 eV ε₁ often grazes zero, so the plasmon can be many eV wide, and another zero could have counted. Its energy hasn't been tested against measurement."], "structure": {"cell": {"a": 8.735, "c": 12.81}, "sites": [["Sc", "3a", 0, 0, 0], ["Sc", "3a", 0, 0, 0.3408], ["Rh", "3a", 0, 0, 0.5636], ["Zn", "3a", 0, 0, 0.7665], ["Zn", "9b", 0.1652, 0.8348, 0.1449], ["Zn", "9b", 0.1654, 0.8346, 0.496], ["Zn", "9b", 0.175, 0.825, 0.8463], ["Zn", "18c", 0.0398, 0.3724, 0.3279]], "relaxed_in": "r²SCAN", "starting_structure": "a calculated one from the Alexandria database"}, "values": {"unscreened_plasma_energy_of_free_electrons_eV": 3.27, "least_unscreened_plasma_energy_over_polarisations_eV": 3.01, "polarisation_of_plasmon_and_onset": "along c", "lowest_plasmon_eV": 13.15, "interband_onset_eV": null, "reflectance_percent": {"450 nm": 55, "550 nm": 55, "633 nm": 56, "650 nm": 56}, "permittivity_at_633_nm": {"ε1": -2.2, "ε2": 21}, "dip_in_reflectance": {"wavelength_nm": 500, "reflectance_percent": 53}, "interband_ε2": {"0.5 eV": 131, "0.75 eV": 74, "1 eV": 47, "1.25 eV": 31, "1.5 eV": 22, "2 eV": 20, "3 eV": 19, "5 eV": 7.6}, "plasmonic_quality_−ε1/ε2_at_633_nm": 0.11, "colour_CIELAB": {"L*": 79, "a*": 2, "b*": 0, "C*": 2}, "sunlight_absorbed_by_an_opaque_piece_percent": 36, "daylight_through_a_10_nm_film_percent": 22, "width_of_hyperbolic_range_eV": 0.0, "absorption_of_a_small_sphere_in_water_um2_per_um3": {"400 to 700 nm": 13, "700 to 1350 nm": 4.8}, "mean_interband_ε2_from_800_to_2500_nm": 55}, "ground_state": {"method": "r²SCAN", "program": "dft", "energy_above_hull_meV_per_atom": 33, "magnetic_order": "none"}, "notes_on_the_results": {"notes": ["The free electrons' plasma energy is 3.27 eV (3.0 across c and 3.7 along c). The plasmon is given for light polarised along c, where the crystal conducts best. That polarisation's ε₁ first rises through zero at 2.33 eV, but with an ε₂ of 19 that is too damped to count as a plasmon. The lowest zero that is sharp, or has little loss, is the plasmon at 13.15 eV.", "For light polarised along c, the ε₂ of the transitions between bands is already over 1 at 0.3 eV, the lowest energy that is looked at, so no onset is given. A clear window, in which it stays under 1 just above the plasmon, is looked for only where the plasmon lies under 5 eV.", "The absorption of a small sphere of it in water has no strong, clear peak between 0.5 and 5 eV, but rises to 56 μm² per μm³ by 5 eV. The sphere's plasmon needs ε₁ near −3.5 and a small ε₂.", "From 2.34 eV to 2.71 eV, ε₁ is negative for one polarisation and positive for another. But to count as hyperbolic it has to be larger in size than ε₂ in both, and no such range is 0.05 eV wide. Within that stretch it comes nearest at 2.64 eV, where ε is −1.3 + 18i across c and 1.7 + 23i along c."]}, "run_times": {"this_property": ["r²SCAN single point with independent-particle optics (19 atoms, 200 k-points, 218 bands, k·p interpolation between the k-points): 4.8 min on 4 vCPUs (Intel Xeon)."]}}